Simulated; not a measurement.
{"formula": "HfZr3Cu2", "space_group": "P4/mmm", "property": "optical response and colour of a metal", "method": {"name": "r²SCAN", "program": "dft", "known_error": "In our tests on 21 metals, its reflectance near 633 nm missed the measured one by 4 percentage points in the median, but by 19 to 28 in copper, TiN and AuAl₂, and in an earlier test by 38 in VN."}, "notes": ["The spectrum is that of independent particles, without local fields or spin–orbit coupling. The free electrons' damping isn't calculated, but taken as 0.1 eV. The transitions between bands are smeared by 0.1 eV, and their lifetimes, which would smooth peaks and dips, are left out.", "A reflectance is a flat surface's at normal incidence, and the colour is that of its mirror reflection in daylight. They and ε are means over polarisations. The film is free-standing and has that mean ε, and the sunlight is AM1.5G. The sphere is far smaller than the wavelength, and a value for a range is a mean over photon energy.", "r²SCAN puts the filled d bands of Cu too high, so any transitions from them begin too low, in a true metal by some tenths of an eV. These are the figures of the magnetic order that is given, and can change much with that order. The plasma energy and colour can be far off if the moments are false.", "The lowest plasmon is taken as the first energy at which ε₁ rises through zero with an ε₂ under 2, or under 5 if that zero is sharp. The strongest peak of energy loss can lie far higher. Over 8 eV ε₁ often grazes zero, so the plasmon can be many eV wide, and another zero could have counted. Its energy hasn't been tested against measurement.", "The remaining notes are on the crystal's structure and ground state.", "r²SCAN can give a metal moments that are too large, or that the real one lacks, and can choose the wrong order."], "caution": "The crystal's structure or ground state is in some doubt; see the notes after the results.", "structure": {"cell": {"a": 3.219, "c": 11.069}, "sites": [["Hf", "1a", 0, 0, 0], ["Zr", "1d", 0.5, 0.5, 0.5], ["Zr", "2h", 0.5, 0.5, 0.1955], ["Cu", "2g", 0, 0, 0.3484]], "relaxed_in": "r²SCAN", "starting_structure": "a calculated one from the Alexandria database"}, "values": {"unscreened_plasma_energy_of_free_electrons_eV": 3.64, "least_unscreened_plasma_energy_over_polarisations_eV": 3.09, "polarisation_of_plasmon_and_onset": "across c", "lowest_plasmon_eV": 16.06, "interband_onset_eV": null, "reflectance_percent": {"450 nm": 48, "550 nm": 58, "633 nm": 59, "650 nm": 60}, "permittivity_at_633_nm": {"ε1": -5.5, "ε2": 19}, "interband_ε2": {"0.5 eV": 85, "0.75 eV": 54, "1 eV": 42, "1.25 eV": 34, "1.5 eV": 28, "2 eV": 19, "3 eV": 12, "5 eV": 9.5}, "plasmonic_quality_−ε1/ε2_at_633_nm": 0.29, "colour_CIELAB": {"L*": 80, "a*": -1, "b*": 9, "C*": 9}, "sunlight_absorbed_by_an_opaque_piece_percent": 39, "daylight_through_a_10_nm_film_percent": 26, "width_of_hyperbolic_range_eV": 0.0, "absorption_of_a_small_sphere_in_water_um2_per_um3": {"400 to 700 nm": 18, "700 to 1350 nm": 4.7}, "mean_interband_ε2_from_800_to_2500_nm": 45}, "ground_state": {"method": "r²SCAN", "program": "dft", "energy_above_hull_meV_per_atom": 59, "magnetic_order": "ferromagnetic", "kind_of_order_is_decided_in_this_method": false}, "notes_on_the_results": {"notes": ["The free electrons' plasma energy is 3.64 eV (3.9 across c and 3.1 along c). The plasmon is given for light polarised across c, where the crystal conducts best. That polarisation's ε₁ first rises through zero at 4.65 eV, but with an ε₂ of 8.4 that is too damped to count as a plasmon. The lowest zero that is sharp, or has little loss, is the plasmon at 16.06 eV.", "For light polarised across c, the ε₂ of the transitions between bands is already over 1 at 0.3 eV, the lowest energy that is looked at, so no onset is given. A clear window, in which it stays under 1 just above the plasmon, is looked for only where the plasmon lies under 5 eV.", "At 633 nm, depending on the polarisation, it reflects 57% across c and 65% along c, a contrast of 8 points.", "The absorption of a small sphere of it in water has no strong, clear peak between 0.5 and 5 eV, but rises to 50 μm² per μm³ by 5 eV. The sphere's plasmon needs ε₁ near −3.5 and a small ε₂.", "From 2.86 eV to 3.40 eV, ε₁ is negative for one polarisation and positive for another, and that is the widest of several such stretches. But to count as hyperbolic it has to be larger in size than ε₂ in both, and no such range is 0.05 eV wide. Within that stretch it comes nearest at 3.18 eV, where ε is −1.3 + 13i across c and 1.0 + 11i along c.", "The remaining notes are on the crystal's structure and ground state.", "Another structure of this formula, one from OQMD in space group P4mm, lies 59 meV per atom below the crystal.", "The magnetic order is undecided, since the lowest states are too close to rank with confidence."]}, "run_times": {"this_property": ["r²SCAN single point with independent-particle optics (6 atoms, 968 k-points, 484-point k-mesh for the optics, 106 bands, k·p interpolation between the k-points, spin-polarised): 3.3 min on 4 vCPUs (Intel Xeon)."]}}